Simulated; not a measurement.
{"formula": "LuNi4Cd", "space_group": "F-43m", "property": "orbital make-up of the electronic states", "method": {"name": "r²SCAN, with Löwdin's projections of the states", "program": "our DFT code", "known_error": "In our tests on 61 crystals, our DFT code and VASP agreed within 0.05 eV on a centre and 1 point on a share nine times in ten, but another choice of orbitals often changes a share by 10 to 60% of itself, and typically moves a centre by 0.1 eV, or by 0.3 for an early metal's d and 0.7 for a metal's p."}, "notes": ["Our DFT code projects the states on free atoms' orbitals, made orthogonal by Löwdin's method, and our own script averages over energy, so counts and shares are approximate.", "A shell's centre is the mean energy of the middle 80% of its filled states, over all its element's atoms, and its marks are the means around their 10% and 90% points. Its count includes its share of the bonds, so a formally empty shell has one too.", "In our tests against measurement (in arXiv:1505.05245 and arXiv:2007.11150), r²SCAN put the d states of Zn and Cd 1.6 to 3.2 eV too high.", "Energies are from the Fermi level, and states are counted down to −12 eV, or −17 for Lu 5d and Cd 4d. A shell may have gaps between its marks, so its centre is a mean and needn't be a level. Weight in a distant band can pull a mark far out, and the centre too.", "Densities of states are of both spins, and are converged to about 5%, except beside narrow peaks and in dips. Those at the Fermi level are averaged over about 0.1 eV, so beside a steep edge they take in its tail.", "The rest of the states lies in shells that aren't named, such as most elements' outer s, or in no orbital, as between the atoms. Most metals' empty p shells aren't projected on, so their neighbours' counts and shares take in part of that weight.", "The d shell of Lu is wide enough to take in part of the neighbours' states, so its weight in the filled states and at the Fermi level can be too high.", "r²SCAN puts Lu's filled 4f levels too high, so their centre is too shallow.", "These states are calculated without spin–orbit coupling, which would split Lu 4f."], "caution": "The crystal's structure or ground state is in some doubt; see the notes after the results.", "values": {"filled_shells": {"Lu 5d": {"electrons_per_atom": 2.7, "centre_eV": -2.75, "lower_mark_eV": -5.8, "upper_mark_eV": -0.7}, "Lu 4f": {"electrons_per_atom": 14.0, "centre_eV": -4.34, "lower_mark_eV": -4.4, "upper_mark_eV": -4.3}, "Ni 3d": {"electrons_per_atom": 8.9, "centre_eV": -1.78, "lower_mark_eV": -3.3, "upper_mark_eV": -0.6}, "Cd 4d": {"electrons_per_atom": 9.9, "centre_eV": -9.15, "lower_mark_eV": -9.2, "upper_mark_eV": -9.1}}, "states_at_the_fermi_level_per_eV_per_atom": 0.67, "mean_states_per_eV_per_atom_in_ranges_from_the_fermi_level": {"−1.5 to 0 eV": 1.85, "−0.3 to 0 eV": 0.86, "0 to 0.3 eV": 0.57, "0 to 1.5 eV": 0.52}, "shares_at_the_fermi_level_percent": {"Ni 3d": 82, "Lu 5d": 5, "the rest": 12}, "states_at_the_fermi_level_per_eV_per_atom_of_its_element": {"Lu 5d": 0.2, "Lu 4f": 0.004, "Ni 3d": 0.83, "Cd 4d": 0.006}}, "structure": {"cell": {"a": 6.901}, "sites": [["Lu", "4a", 0, 0, 0], ["Ni", "16e", 0.6242, 0.6242, 0.6242], ["Cd", "4c", 0.25, 0.25, 0.25]], "relaxed_in": "r²SCAN", "starting_structure": "a calculated one from the Materials Project"}, "ground_state": {"method": "r²SCAN", "program": "our DFT code", "energy_above_hull_meV_per_atom": 0, "magnetic_order": "none", "kind_of_order_is_decided_in_this_method": false}, "notes_on_the_results": {"notes": ["Within 1.5 eV of the Fermi level the density of states, per eV and atom and averaged over about 0.1 eV, is highest (3.57) at −0.90 eV. It stays above half of that from −1.13 to −0.58 eV. Within 1.5 eV of the Fermi level it is lowest (0.31) at the upper end of that range.", "The remaining notes are on the crystal's structure and ground state.", "A rougher run with a net moment of 1 μB held in the primitive cell lay 6.2 meV per atom lower, so a state with moments probably lies lower."]}, "run_times": {"this_property": ["Our DFT code, r²SCAN single point with density of states (6 atoms, 9×9×9 k-mesh, 17×17×17 k-mesh for the density of states): 47 s on 4 vCPUs (AMD EPYC)."]}}